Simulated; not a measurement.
{"material": "LaAuSb", "space_group": "P6_3/mmc (194)", "method": "Plane-wave PAW DFT in our DFT code, on a perfect, fully ordered crystal, which may really be disordered, or stable only at another pressure or temperature. The main method, r²SCAN, relaxed it at 0 K within its space group, and searched its primitive cell for a lower electronic or magnetic state. Its Fermi surface is in r²SCAN, PBEsol, LAK (the meta-GGA of Lebeda, Aschebrock and Kümmel), HSE06 and r²SCAN with spin–orbit coupling, all from that structure and any moments, with no further search. Spin–orbit coupling is left out unless it's named. The interpolated bands were cut into sheets at a row of energies, for a thermal mean at 295 K, and Chambers's formula was summed over the electrons' semiclassical orbits on them, without magnetic breakdown. Except in any section on phonons, the scattering isn't calculated. Every state is assumed to have either the same mean free path λ or the same relaxation time, whose size then cancels from the weak-field Hall coefficient. The Hall tensors for assumed scattering in r²SCAN, PBEsol, LAK, HSE06 and r²SCAN with spin–orbit coupling, at 295 K, and any bands' parts of them, come instead from further runs, in which our own code summed the weak-field limit of Chambers's formula over the sheets' triangles, with no orbits. Those sheets were cut at the usual accuracy.", "definitions": "The Hall tensor R is that of E = (R B) × J, and is negative for electrons. Its mean is a third of its trace. The Hall density is 1/|eR|, from that mean, and counts the carriers only for a single round pocket. ρλ is the resistivity times an equal path, and its mean is that of the mean conductivity. The Hall mobility is the size of the mean R over the mean resistivity, so in an anisotropic metal it mixes directions. It's left out where the anisotropy is extreme, or puts it above the mobility for every choice of axes. The ballistic conductance is per area of the named plane. x lies along a, y in the plane of a and b, and z at right angles to both.", "tests": "Our tests, as shares of a Hall tensor's largest component (or of 0.5e-10 m³/C, if that is more), for assumed scattering: in the main method, finer meshes and sheets moved about 4,000 metals' tensors at 0 K by a median 0.3%, about one in 100 by over 10%, and the worst by 56%. Our own sum over the triangles stands in for the orbits where the usual sheets failed, where ρλ differs over tenfold between directions, or where the tensors at 0 and 295 K lie very far apart. In PBEsol, VASP with BoltzTraP2 repeated 131 cells of up to 8 atoms within a median 2.5% for equal paths and 5% for equal times, though a tenth were over about 20% off, and the worst 73%. The finer settings moved the mean transverse magnetoresistance at 100 T nm by a median 0.3% of itself and up to 20%, where it's over 0.001%. HSE06's k-mesh is twice as coarse as the others', and neither it nor the phonons' meshes were tested.", "lab_check": "Our Hall coefficients missed their lab check, which was fixed beforehand for equal paths. In 15 nonmagnetic compounds at room temperature, two of them silicides and none an aluminide, the main method's differed from the measured ones by a median 59%, with one sign wrong, and 5 of 14 elements' signs were wrong too. For equal times the compounds' differed by 57%, with no sign wrong. With the phonons' own scattering they differed by 39%, with no sign wrong, in the 14 that gave a value. Most of the measurements are of films or were read off figures, and three doubtful ones were left out. Other studies of three of our worst misses, which we looked for only afterwards, differ from those used by up to tenfold and lie nearer to ours, so these figures may overstate our errors up to twofold.", "doubts": ["Dispersion may matter to its structure, and was left out, so any weakly bound layers or chains may lie too far apart.", "Some of these results are doubtful; see the notes after them."], "with_the_phonons'_scattering": "Its phonons weren't calculated, so its stability is unchecked too.", "Hall_coefficient_at_295_K_for_assumed_scattering_1e-10_m3_C": {"r²SCAN": {"equal_mean_free_paths": {"field along a": 208.0, "field along c": 302.0, "mean": 239.0}, "equal_relaxation_times": {"field along a": 151.0, "field along c": 218.0, "mean": 173.0}}, "PBEsol": {"equal_mean_free_paths": {"field along a": 192.0, "field along c": 239.0, "mean": 207.0}, "equal_relaxation_times": {"field along a": 56.0, "field along c": 114.0, "mean": 75.5}}, "LAK": {"equal_mean_free_paths": {"field along a": 26.6, "field along c": 198.0, "mean": 83.8}, "equal_relaxation_times": {"field along a": 97.2, "field along c": 97.9, "mean": 97.4}}, "HSE06": {"equal_mean_free_paths": {"field along a": 306.0, "field along c": 204.0, "mean": 272.0}, "equal_relaxation_times": {"field along a": 229.0, "field along c": 389.0, "mean": 282.0}}, "r²SCAN with spin–orbit coupling": {"equal_mean_free_paths": {"field along a": 266.0, "field along c": 381.0, "mean": 304.0}, "equal_relaxation_times": {"field along a": 3.21, "field along c": 122.0, "mean": 42.8}}}, "its_mean_for_equal_paths": {"sign": "All 5 methods with a value have it positive, though they share that assumption.", "range_across_methods_1e-10_m3_C": 220.0, "as_percent_of_their_mean_size": 100.0}, "from_that_mean": {"r²SCAN": {"sign": "as of holes", "Hall_density_1e22_per_cm3": 0.0261, "Hall_density_per_atom": 0.00709, "Hall_mobility_for_each_nm_of_path_cm2_V_s": 6.74}, "PBEsol": {"sign": "as of holes", "Hall_density_1e22_per_cm3": 0.0301, "Hall_density_per_atom": 0.00816, "Hall_mobility_for_each_nm_of_path_cm2_V_s": 7.41}, "LAK": {"sign": "as of holes", "Hall_density_1e22_per_cm3": 0.0745, "Hall_density_per_atom": 0.0202, "Hall_mobility_for_each_nm_of_path_cm2_V_s": 1.99}, "HSE06": {"sign": "as of holes", "Hall_density_1e22_per_cm3": 0.0229, "Hall_density_per_atom": 0.00622, "Hall_mobility_for_each_nm_of_path_cm2_V_s": 5.6}, "r²SCAN with spin–orbit coupling": {"sign": "as of holes", "Hall_density_1e22_per_cm3": 0.0205, "Hall_density_per_atom": 0.00557, "Hall_mobility_for_each_nm_of_path_cm2_V_s": 7.29}}, "by_band_in_r²SCAN_for_equal_paths": {"about": "The bands near the Fermi level, upwards in energy, but for those with next to no part. Two that a screw axis sticks together on a face of the zone count as one.", "bands": [{"percent_of_the_conductivity": 60.5, "part_of_the_mean_Hall_coefficient_1e-10_m3_C": 602.0}, {"percent_of_the_conductivity": 39.5, "part_of_the_mean_Hall_coefficient_1e-10_m3_C": -363.0}]}, "magnetoresistance": {"about": "The rise of the resistivity in a field, in % and to no finer than 0.001, for equal paths. It depends only on the field times the path. A mean is over fields and currents along x, y and z. These values have no lab check.", "transverse_mean": {"r²SCAN": {"100 T nm": 14.0, "1000 T nm": 330.0}, "PBEsol": {"100 T nm": 12.0, "1000 T nm": 280.0}, "LAK": {"100 T nm": 16.0, "1000 T nm": 380.0}, "HSE06": {"100 T nm": 15.0, "1000 T nm": 370.0}, "r²SCAN with spin–orbit coupling": {"100 T nm": 13.0, "1000 T nm": 330.0}}, "longitudinal_mean": {"r²SCAN": {"100 T nm": 4.5, "1000 T nm": 25.0}, "PBEsol": {"100 T nm": 4.1, "1000 T nm": 23.0}, "LAK": {"100 T nm": 5.5, "1000 T nm": 29.0}, "HSE06": {"100 T nm": 4.5, "1000 T nm": 25.0}, "r²SCAN with spin–orbit coupling": {"100 T nm": 2.9, "1000 T nm": 19.0}}, "in_r²SCAN_at_100_T_nm": {"field along x": {"current along x": 4.2, "current along y": 9.2, "current along z": 16.0}, "field along y": {"current along x": 9.2, "current along y": 3.9, "current along z": 16.0}, "field along z": {"current along x": 17.0, "current along y": 17.0, "current along z": 5.3}}}, "Fermi_surface": {"r²SCAN": {"rho_lambda_1e-16_ohm_m2": {"along a": 299.0, "along c": 563.0, "mean": 355.0}, "mean_speed_1e5_m_s": 4.6, "ballistic_conductance_1e15_S_m2": {"(0001)": 0.0157, "(10-10)": 0.0234, "(11-20)": 0.0232, "(10-11)": 0.0232}}, "PBEsol": {"rho_lambda_1e-16_ohm_m2": {"along a": 227.0, "along c": 526.0, "mean": 280.0}, "mean_speed_1e5_m_s": 4.89, "ballistic_conductance_1e15_S_m2": {"(0001)": 0.0174, "(10-10)": 0.0303, "(11-20)": 0.0301, "(10-11)": 0.03}}, "LAK": {"rho_lambda_1e-16_ohm_m2": {"along a": 360.0, "along c": 636.0, "mean": 421.0}, "mean_speed_1e5_m_s": 4.57, "ballistic_conductance_1e15_S_m2": {"(0001)": 0.0136, "(10-10)": 0.0196, "(11-20)": 0.0195, "(10-11)": 0.0194}}, "HSE06": {"rho_lambda_1e-16_ohm_m2": {"along a": 414.0, "along c": 744.0, "mean": 486.0}, "mean_speed_1e5_m_s": 5.33, "ballistic_conductance_1e15_S_m2": {"(0001)": 0.0115, "(10-10)": 0.0169, "(11-20)": 0.0169, "(10-11)": 0.0168}}, "r²SCAN with spin–orbit coupling": {"rho_lambda_1e-16_ohm_m2": {"along a": 345.0, "along c": 717.0, "mean": 418.0}, "mean_speed_1e5_m_s": 4.13, "ballistic_conductance_1e15_S_m2": {"(0001)": 0.0126, "(10-10)": 0.0201, "(11-20)": 0.02, "(10-11)": 0.0199}}}, "at_0_K": {"Hall_coefficient_1e-10_m3_C": {"r²SCAN": {"equal_mean_free_paths": {"field along a": 695.0, "field along c": 605.0, "mean": 665.0}, "equal_relaxation_times": {"field along a": 478.0, "field along c": 607.0, "mean": 521.0}}, "PBEsol": {"equal_mean_free_paths": {"field along a": 577.0, "field along c": 387.0, "mean": 514.0}, "equal_relaxation_times": {"field along a": 246.0, "field along c": 215.0, "mean": 236.0}}, "LAK": {"equal_mean_free_paths": {"field along a": 1280.0, "field along c": 962.0, "mean": 1170.0}, "equal_relaxation_times": {"field along a": 1010.0, "field along c": 740.0, "mean": 920.0}}, "HSE06": {"equal_mean_free_paths": {"field along a": 799.0, "field along c": 437.0, "mean": 678.0}, "equal_relaxation_times": {"field along a": 459.0, "field along c": 533.0, "mean": 484.0}}, "r²SCAN with spin–orbit coupling": {"equal_mean_free_paths": {"field along a": 788.0, "field along c": 927.0, "mean": 835.0}, "equal_relaxation_times": {"field along a": 197.0, "field along c": 592.0, "mean": 328.0}}}, "largest_change_of_a_component_with_finer_meshes_and_sheets_in_r²SCAN": {"equal_mean_free_paths": {"1e-10_m3_C": 1.0, "percent_of_the_largest_component": 0.1}, "equal_relaxation_times": {"1e-10_m3_C": 1.1, "percent_of_the_largest_component": 0.2}}}, "copper_calculated_likewise": {"Hall_coefficient_at_295_K_1e-10_m3_C": {"with_the_phonons'_scattering": {"r²SCAN": -0.399, "PBEsol": -0.389, "RPBE": -0.477}, "equal_mean_free_paths": {"r²SCAN": -0.357, "PBEsol": -0.358, "LAK": -0.35, "HSE06": -0.375}, "equal_relaxation_times": {"r²SCAN": -0.452, "PBEsol": -0.453, "LAK": -0.444, "HSE06": -0.472}}, "transverse_magnetoresistance_at_100_T_nm_percent": {"r²SCAN": 0.027, "PBEsol": 0.027, "LAK": 0.027, "HSE06": 0.028}}, "structure_in_r²SCAN": {"conventional_cell": {"lengths_A": [4.6799, 4.6799, 17.168], "angles_deg": [90.0, 90.0, 120.0]}, "primitive_vectors_A": [[4.6799, 0.0, 0.0], [-2.34, 4.0529, 0.0], [0.0, 0.0, 17.168]], "fractional_sites": [["La", 0.0, 0.0, 0.0], ["La", 0.0, 0.0, 0.5], ["La", 0.0, 0.0, 0.25], ["La", 0.0, 0.0, 0.75], ["Au", 0.3333, 0.6667, 0.162], ["Au", 0.6667, 0.3333, 0.662], ["Au", 0.6667, 0.3333, 0.838], ["Au", 0.3333, 0.6667, 0.338], ["Sb", 0.3333, 0.6667, 0.6111], ["Sb", 0.6667, 0.3333, 0.1111], ["Sb", 0.6667, 0.3333, 0.3889], ["Sb", 0.3333, 0.6667, 0.8889]]}, "notes_on_the_results": {"doubts": ["In r²SCAN, PBEsol, LAK, HSE06 and r²SCAN with spin–orbit coupling its Fermi surface is small, so a slight shift of its bands or slight doping could change these values greatly.", "In HSE06 the program found a gap on its coarse mesh, and warned that it may be false.", "In r²SCAN its bands' parts of the mean Hall coefficient for equal paths nearly cancel, so unequal scattering could change even its sign.", "In LAK and HSE06 the Hall tensor's terms change sharply with energy, which our row of energies may not resolve, so at 295 K it may be 10% off or more."]}, "run_times": ["r²SCAN relaxation of the crystal, with a search for lower electronic states, in our DFT code (12 atoms): 168 s on 32 vCPUs (AMD EPYC 9755).", "r²SCAN Fermi sheets at 295 K, with their orbits in a magnetic field, in our DFT code (12 atoms): 90 s on 16 vCPUs (Intel Xeon).", "r²SCAN Fermi sheets at 0 K, with their orbits in a magnetic field, in our DFT code, 2 runs (12 atoms): 30 to 86 s each on 16 vCPUs (AMD EPYC).", "PBEsol Fermi sheets at 295 K, with their orbits in a magnetic field, in our DFT code (12 atoms): 268 s on 16 vCPUs (Intel Xeon).", "PBEsol Fermi sheets at 0 K, with their orbits in a magnetic field, in our DFT code (12 atoms): 97 s on 16 vCPUs (Intel Xeon).", "LAK Fermi sheets at 295 K, with their orbits in a magnetic field, in our DFT code (12 atoms): 111 s on 16 vCPUs (AMD EPYC).", "LAK Fermi sheets at 0 K, with their orbits in a magnetic field, in our DFT code (12 atoms): 45 s on 16 vCPUs (AMD EPYC).", "HSE06 Fermi sheets at 295 K, with their orbits in a magnetic field, in our DFT code (12 atoms): 432 s on 16 vCPUs (Intel Xeon).", "HSE06 Fermi sheets at 0 K, with their orbits in a magnetic field, in our DFT code (12 atoms): 252 s on 16 vCPUs (AMD EPYC).", "r²SCAN with spin–orbit coupling Fermi sheets at 295 K, with their orbits in a magnetic field, in our DFT code (12 atoms): 496 s on 16 vCPUs (Intel Xeon).", "r²SCAN with spin–orbit coupling Fermi sheets at 0 K, with their orbits in a magnetic field, in our DFT code (12 atoms): 150 s on 16 vCPUs (AMD EPYC).", "r²SCAN Fermi sheets at 295 K, for the sum over their triangles, in our DFT code (12 atoms): 218 s on 16 vCPUs (Intel Xeon).", "PBEsol Fermi sheets at 295 K, for the sum over their triangles, in our DFT code (12 atoms): 149 s on 16 vCPUs (Intel Xeon).", "LAK Fermi sheets at 295 K, for the sum over their triangles, in our DFT code (12 atoms): 483 s on 16 vCPUs (Intel Xeon).", "HSE06 Fermi sheets at 295 K, for the sum over their triangles, in our DFT code (12 atoms): 533 s on 16 vCPUs (Intel Xeon).", "r²SCAN with spin–orbit coupling Fermi sheets at 295 K, for the sum over their triangles, in our DFT code (12 atoms): 407 s on 16 vCPUs (AMD EPYC)."]}